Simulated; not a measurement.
{"formula": "C10H12CuN4O4", "space_group": "P2_1/c", "property": "Bader charges", "method": {"name": "r²SCAN+rVV10, with Bader's analysis of the density", "program": "our DFT code", "known_error": "In our tests on over 100 crystals, our DFT code's and VASP's mean charges of an element differed by 0.01 e in the median, and by about 0.3 e at most, in perchlorates, where our DFT code's match a calculation with all the electrons."}, "notes": ["Sites are numbered by element in the order of the structure's list, and are given only where an element's atoms differ by 0.05 e or more.", "A Bader charge is not an oxidation state: in a salt it's usually smaller, and in an alloy it also counts how the atoms share the space.", "Our own script averages the atoms' charges, and gives any maximum of the density on a bond between two like atoms of a non-metal or metalloid to those atoms.", "The remaining notes are on the crystal's structure and ground state.", "r²SCAN binds monovalent Cu in oxides too weakly against divalent Cu and the metal, by about 0.1 eV for each Cu atom in our test against measurement. So it makes Cu₂O unstable against CuO and Cu, though the real one is stable.", "Without a U, the gap in r²SCAN+rVV10 of a compound with moments on an open d shell can be several times too narrow.", "r²SCAN+rVV10 can choose the wrong magnetic order, or give one to a crystal that really has none."], "values": {"mean_charges_e": {"Cu": 1.16, "C": 0.51, "O": -1.25, "N": -0.83, "H": 0.17}, "charges_of_unlike_sites_e": {"C1": 1.69, "C2": 0.0, "C3": 0.47, "C4": 0.43, "C5": -0.03, "O1": -1.22, "O2": -1.29, "N1": -0.78, "N2": -0.88, "H1": 0.03, "H2": 0.11, "H3": 0.07, "H4": 0.12, "H5": 0.55, "H6": 0.14}, "mean_basin_volumes_Å3": {"Cu": 10.9, "C": 9.5, "O": 16.1, "N": 11.9, "H": 5.6}}, "structure": {"cell": {"a": 4.716, "b": 13.313, "c": 9.261, "beta": 97.61}, "sites": [["Cu", "2a", 0, 0, 0], ["C", "4e", 0.025, 0.0086, 0.2925], ["C", "4e", 0.0757, 0.5308, 0.0624], ["C", "4e", 0.2541, 0.202, 0.0792], ["C", "4e", 0.4358, 0.7205, 0.5768], ["C", "4e", 0.4509, 0.2302, 0.534], ["O", "4e", 0.1322, 0.5451, 0.3191], ["O", "4e", 0.2443, 0.542, 0.7851], ["N", "4e", 0.2472, 0.1176, 0.0007], ["N", "4e", 0.4369, 0.1305, 0.9059], ["H", "4e", 0.0401, 0.611, 0.0408], ["H", "4e", 0.1151, 0.2092, 0.1622], ["H", "4e", 0.3073, 0.5201, 0.0747], ["H", "4e", 0.2771, 0.7422, 0.6446], ["H", "4e", 0.4886, 0.0739, 0.8394], ["H", "4e", 0.5093, 0.1568, 0.5773]], "relaxed_in": "r²SCAN+rVV10", "starting_structure": "a measured one from the Crystallography Open Database"}, "ground_state": {"method": "r²SCAN+rVV10", "program": "our DFT code", "energy_above_hull_meV_per_atom": 228, "magnetic_order": "antiferromagnetic"}, "notes_on_the_results": {"notes": ["The remaining notes are on the crystal's structure and ground state.", "Its volume ends 6% smaller than in the measured structure from which it began. The calculation leaves out thermal and zero-point expansion."]}, "run_times": {"this_property": ["Our DFT code, r²SCAN+rVV10 single point with Bader charges (124 atoms, 48 k-points, spin-polarised): 9.2 min on 16 vCPUs (AMD EPYC)."]}}